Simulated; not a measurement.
{"formula": "Sr3Ga3Al8", "space_group": "Immm", "property": "plasma frequency and Fermi velocity", "method": {"name": "r²SCAN", "program": "The DFT code and BoltzTraP2 26.3.1", "known_error": "In our tests on 28 metals, its plasma frequencies missed the measured ones by 13% in the median and were mostly too high, most of all in the magnets Fe and FeSn, at 1.7 and 2.6 times the measured."}, "notes": ["BoltzTraP2 interpolated the bands from 5940 irreducible k-points. The sums over the Fermi surface are at 300 K, without spin–orbit coupling. The plasma frequency is Drude's, unscreened. All electrons are taken to have one mean free path λ, which isn't calculated. Correlations that make electrons heavier are left out."], "values": {"plasma_frequency_eV": 4.6, "rms_fermi_velocity_1e5_m_per_s": 7.14, "resistivity_times_mean_free_path_1e-16_ohm_m2": 17.8, "lowest_plasma_frequency_eV": 4.26, "highest_plasma_frequency_eV": 4.9, "resistivity_times_mean_free_path_along_best_axis_1e-16_ohm_m2": 16.5, "resistivity_times_mean_free_path_along_worst_axis_1e-16_ohm_m2": 20.8}, "structure": {"cell": {"a": 4.514, "b": 10.47, "c": 12.949}, "sites": [["Sr", "2a", 0, 0, 0], ["Sr", "4i", 0, 0, 0.3194], ["Ga", "2d", 0.5, 0, 0.5], ["Ga", "4h", 0, 0.2189, 0.5], ["Al", "8l", 0, 0.2701, 0.1432], ["Al", "8l", 0, 0.3704, 0.3373]], "relaxed_in": "r²SCAN", "starting_structure": "a calculated one from the Alexandria database"}, "ground_state": {"method": "r²SCAN", "program": "dft", "energy_above_hull_meV_per_atom": 128, "magnetic_order": "none"}, "notes_on_the_results": {"notes": ["The plasma frequency is 4.90 eV along c, 4.60 along a and 4.26 along b, with a root mean square of 4.60. On their own k-mesh, these sums have 0.35 states per eV and atom at the Fermi level.", "The resistivity times λ is 16.5 × 10⁻¹⁶ Ω m² along c, 16.8 along a and 20.8 along b, with a harmonic mean of 17.8."]}, "run_times": {"this_property": ["r²SCAN single point with band energies, 13 runs (14 atoms, 135 k-points): from 8 s (bands at 54 k-points) to 74 s (bands at 1,980 k-points) on 16 vCPUs, summing to 7.1 min.", "BoltzTraP2, band interpolation and Boltzmann transport, 5 runs (14 atoms, 6 bands): from 4 s (54 irreducible k-points) to 23 s (2,022 irreducible k-points) on 4 vCPUs (Intel Xeon), summing to 45 s.", "BoltzTraP2, band interpolation and Boltzmann transport (14 atoms, 6 bands, 5,940 irreducible k-points): 2.2 min on 32 vCPUs (AMD EPYC).", "Together these used 3.1 vCPU-hours."]}}